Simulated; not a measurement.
{"formula": "BiSc(BO3)2", "space_group": "R-3", "property": "point defect", "of": {"defect": "B vacancy"}, "method": {"name": "HSE06 supercell at one k-point, with the atoms held where r²SCAN left them after a search in PBEsol, and corrected for its size", "program": "VASP 6.6.1, with our DFT code for the band gap and the permittivities, and pydefect 0.10.1 for the correction"}, "notes": ["Charges from +3 to −3 were calculated, in a supercell of 80 atoms whose images lie 9.9 Å apart. There, at one mean-value k-point, away from Γ, VASP relaxed 36 defect structures with PBEsol, and then, with r²SCAN, the best at each charge that the defect held. A relaxation stops, often at its first step in the second functional, once it is predicted to gain under 4 meV more in the first or 8 meV in the second, and that gain is counted. One that runs out of steps may have up to 50 meV left. The size correction (after Kumagai and Oba) uses a static permittivity of 19 to 22 by axis.", "At a charge of −1 or above, the vacancy's holes can bond the anions around it in many ways. So further starting structures brought those anions together, or moved one towards the empty site. The most promising new structures, if any, were also relaxed in r²SCAN, and count where it finds them clearly lower. A still lower one isn't ruled out.", "Only the nearest neighbours are listed, so longer bonds may be left out.", "In such a compound of Bi, HSE06's gap may be too wide as well as too narrow, and the levels' depths err with it.", "The remaining notes are on the crystal's structure and ground state.", "With spin–orbit coupling a gap in r²SCAN is usually too narrow, so it needn't be nearer the real one than the gap without."], "caution": "Some of these results are doubtful; see the notes after them.", "structure": {"cell": {"a": 4.949, "c": 16.133}, "sites": [["Bi", "3a", 0, 0, 0], ["Sc", "3b", 0, 0, 0.5], ["B", "6c", 0, 0, 0.2438], ["O", "18f", 0.0341, 0.2937, 0.2448]], "relaxed_in": "r²SCAN", "starting_structure": "a calculated one, made by putting other elements into a structure from the Materials Project or the Crystallography Open Database and relaxing it with the learned potential PET-OMat"}, "values": {"host_band_gap_eV": 5.13, "stable_charges": [2, 1, -3], "transition_levels": [{"charges": "+2/+1", "above_valence_band_eV": 0.85, "below_conduction_band_eV": 4.28}, {"charges": "+1/-3", "above_valence_band_eV": 1.65, "below_conduction_band_eV": 3.48}]}, "ground_state": {"method": "r²SCAN", "program": "our DFT code", "energy_above_hull_meV_per_atom": 0, "magnetic_order": "none"}, "notes_on_the_results": {"notes": ["VASP then ran HSE06 on seven of the defect's structures and on the perfect cell, with the atoms held. Those are the states that were stable in r²SCAN or might become so, and the hybrid hasn't tested any other charge. The valence-band top is the perfect cell's highest level, moved by r²SCAN's step from its k-point to the true top, and the gap of 5.1 eV is HSE06's by our DFT code. These values leave out spin–orbit coupling, which narrows the ground state's gap by 0.79 eV.", "As the Fermi level rises through the gap, the defect's charge goes from +2 to +1, then −3. (+2/+1) lies 0.85 eV above the valence-band top and 4.28 eV below the conduction-band bottom. (+1/−3) lies 1.65 eV above the valence-band top and 3.48 eV below the conduction-band bottom. It takes more than one electron at once (negative U), and there the charge 0 lies 0.26 eV higher, −1 lies 0.15 eV higher and −2 lies 0.35 eV higher.", "Counting from the valence-band top, the study from r²SCAN's energies, in the same gap, has (+2/+1) at 0.87 eV; (+1/−3) at 1.55 eV.", "At a charge of −3, its 3 nearest O (at first 1.38 Å away) move about 0.35 Å outwards. At a charge of +1, one O atom nearby moves 1.3 Å, into the empty site, and then has 2 O at 1.45 Å. At a charge of +2, with one unpaired electron and 93% of the atoms' spin on three O, one O atom nearby moves 1.3 Å, into the empty site, and then has 2 O at 1.36 Å.", "At a charge of +2, HSE06 leaves a force of 1.3 eV/Å, net of any in the perfect cell, on an atom, so that state might gain up to some tenths of an eV by relaxing.", "The remaining notes are on the crystal's structure and ground state.", "Without spin–orbit coupling, a wide gap in r²SCAN of an oxide of Bi is typically within about 10% of the measured edge of absorption."], "on_the_method": {"known_error": "This sort of defect wasn't checked systematically, but donors' levels deeper than 0.1 eV were 0.3 eV from measured ones on average, and anion vacancies' 0.5 eV."}}, "run_times": {"this_property": ["Our DFT code, r²SCAN single point (10 atoms, 98 k-points): 6 s on 4 vCPUs (AMD EPYC).", "Our DFT code, HSE06 single point with band energies (10 atoms, 4×4×4 k-mesh, bands at 2 k-points): 20 s on 16 vCPUs (AMD EPYC).", "Our DFT code, r²SCAN single point with band energies (10 atoms, 196 k-points, bands at 4 k-points): 7 s on 4 vCPUs (AMD EPYC).", "Our DFT code, r²SCAN DFPT Γ-point phonons, permittivity and Born charges with their ground state (10 atoms, 98 k-points, further k-points of its own for the field's response): 19 s on 16 vCPUs (AMD EPYC).", "pydefect, finite-size charge corrections, 44 runs: 1 to 4 s each on 4 vCPUs, summing to 1.9 min.", "Its runs, timed or not, include those on the perfect crystal, and the semilocal search for the defect's structures."]}}